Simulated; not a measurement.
{"material": "amorphous SiO₂/largely crystalline HfO₂ with an oxide layer of 75% Sm and 25% Ta", "family": "dipole layers between amorphous silica and largely crystalline hafnia", "design": {"dopant": "Sm", "codopant": "Ta", "share": 25}, "added_cations_1e14_per_cm2": {"Sm": 5.44, "Ta": 1.81}, "method": "Learned potentials made this structure. NEP89 quenched the two films, and PET-MAD relaxed them, and then, with every mass set to 25 u, melted the middle of the stack at 5000 K, held it at 3200 K for 4.5 ps, cooled it to 1400 K in 9 ps and then to 100 K, and relaxed it. r²SCAN in our DFT code at 500 eV (PAW, Γ point, dipole correction) then relaxed it for up to 12 steps, towards 0.12 eV/Å. Atoms tagged 0 stayed where the potentials put them, and those tagged 2 moved as one body. The undoped stacks' and crystalline oxides' values were calculated beforehand in our DFT code, with the same PAW files. A threshold shift is the vacuum step of a blank, which is the same stack with a layer of HfO₂, less this stack's. The learned potential is poor for open 4f shells, so it melted Y in place of Sm, and only the DFT relaxation tells the two apart. There Sm is trivalent, with its 4f electrons held in the core, so their levels are left out of the gap.", "check_against_measurements": "This method missed its check: for six elements, differences between mean shifts were 0.32 V off, where 0.25 was allowed and predicting no change gives 0.44. That supports a large change's direction, and not its size. The other quantities are unchecked. No measured shift was compared for Sm.", "limits": "There is no silicon channel, gate metal or fixed charge, and the layer was put at the interface by hand. The potentials have no explicit long-range electrostatics. PET-MAD's energies favour large dipoles more than r²SCAN's do, so it probably exaggerates differences between layers. The slab's free faces can set its gap. The melt's height is fixed by an assumed volume for each oxide, which the added thickness mostly repeats.", "note": "This is one small glass. Its step scatters from glass to glass by 0.6 to 1.2 V, depending on the layer, so only the mean of many is a prediction. A state's shares are as our DFT code divides it among the atoms, and another division would give other shares.", "caution": "Some of these results are doubtful; see the notes after them.", "zero_of_the_shifts": "The blank only adds HfO₂ to HfO₂, which should shift nothing, yet its vacuum step lies 0.26 ± 0.05 V from that of the stack with no layer, for an unknown cause. So the zero of these shifts is unsure by about that much, and those from the blank were mostly more negative than the measured ones.", "threshold_shift_of_all_cells_V": {"mean": -0.351, "standard_error": 0.07, "cells": 128, "mean_from_the_stack_with_no_layer": -0.087}, "r2SCAN": {"vacuum_step_hafnia_less_silica_eV": -0.889, "slab_gap_eV": 3.891, "highest_filled_state_shares": {"O": 0.95, "Si": 0.01, "Hf": 0.03, "Sm": 0.0, "Ta": 0.0}, "lowest_empty_state_shares": {"O": 0.34, "Si": 0.01, "Hf": 0.12, "Sm": 0.03, "Ta": 0.5}, "threshold_shift_V": -1.007, "largest_force_left_eV_per_angstrom": 0.465, "dopants": {"Sm": {"effective_coordination_number": 5.31, "oxygen_bond_angstrom": 2.339, "share_of_its_oxygens_on_Si": 0.46, "share_of_its_oxygens_on_Hf": 0.5}, "Ta": {"effective_coordination_number": 5.17, "oxygen_bond_angstrom": 1.968, "share_of_its_oxygens_on_Si": 0.25, "share_of_its_oxygens_on_Hf": 0.67}}, "Si_O_Si_bridges": 39, "oxygens_on_one_Si": 18, "O_O_bonds": 0}, "structure_from_the_learned_potentials": {"cell_angstrom": [10.5, 10.5, 30.0], "elements": "O O O O Si Si O Si Si Si Si O O Si O O O O Si O O O Si O O O Si Si O Si Si Si Si O O O O Si O O O Si O Si O O O O Si O O O O O O Si Si O Si O O O O O Si O O O O Si O O Hf O O O O O O O O O O O O O O Hf O Hf O Hf O O Hf O O O O O Hf Hf O Hf O O O O O Hf O Hf Hf Hf O Hf O Hf O Hf O O O O O O Hf Hf Hf O Hf O O O Hf Hf Hf O O O O Hf Hf O O O O Sm O O Sm Sm O Sm O O Sm O O O O O Ta Sm Ta O", "tags": "1110011010111111010010010010010001010111011110111000001101001110101001011121111211222112221122121211212122222221122212121212111222121121211211121111111111111111111111", "positions_angstrom": [[2.898, 10.356, 13.399], [5.244, 6.146, 13.307], [7.811, 3.17, 12.954], [1.158, 9.436, 7.46], [10.282, 9.322, 8.267], [4.209, 0.884, 13.484], [7.302, 9.101, 11.854], [3.871, 9.848, 6.775], [10.199, 4.11, 16.012], [7.702, 5.45, 6.726], [4.094, 0.092, 9.617], [4.172, 6.31, 10.951], [3.721, 8.212, 12.448], [0.243, 7.981, 10.881], [7.695, 7.166, 13.462], [9.639, 1.725, 11.511], [6.388, 6.367, 6.527], [1.136, 8.864, 12.024], [8.786, 3.986, 9.119], [4.925, 8.612, 6.605], [10.232, 4.617, 9.423], [4.45, 1.598, 9.096], [5.206, 7.167, 7.288], [1.49, 0.129, 16.002], [5.641, 7.363, 8.853], [8.546, 9.056, 5.687], [7.737, 7.484, 11.888], [4.771, 2.083, 7.583], [7.656, 3.997, 5.992], [1.143, 5.084, 10.055], [1.164, 9.407, 5.849], [3.706, 4.853, 8.183], [9.131, 0.048, 6.09], [5.048, 4.874, 9.184], [3.899, 6.18, 7.247], [8.006, 3.578, 10.439], [9.299, 10.493, 7.719], [8.196, 2.419, 11.564], [8.759, 4.221, 15.253], [1.496, 4.217, 11.334], [9.624, 7.906, 7.806], [1.147, 1.615, 15.465], [1.062, 6.72, 10.38], [7.945, 10.443, 17.348], [5.458, 9.95, 10.205], [0.422, 7.996, 5.441], [3.012, 10.363, 10.836], [6.842, 6.516, 10.932], [5.491, 6.23, 10.012], [3.931, 3.467, 7.351], [6.352, 2.299, 7.451], [4.395, 0.877, 6.54], [0.125, 0.099, 5.383], [2.744, 9.601, 5.59], [4.341, 9.388, 17.531], [2.713, 9.372, 12.09], [9.46, 7.758, 6.171], [9.311, 7.534, 11.447], [7.792, 2.586, 6.797], [8.871, 6.288, 5.95], [5.461, 0.122, 12.788], [7.119, 1.251, 11.105], [6.683, 6.335, 16.336], [8.246, 1.367, 5.808], [6.384, 10.394, 11.441], [8.867, 2.793, 8.008], [0.831, 1.699, 13.855], [2.251, 5.004, 8.882], [7.91, 5.144, 8.332], [3.945, 6.581, 12.536], [3.472, 9.816, 8.363], [0.005, 9.232, 9.858], [3.688, 9.509, 19.465], [2.034, 8.172, 15.672], [1.499, 9.543, 24.614], [10.452, 6.103, 19.999], [9.527, 10.19, 17.326], [10.292, 2.402, 16.04], [4.889, 4.698, 19.712], [6.742, 6.044, 24.617], [0.038, 9.378, 20.103], [4.501, 0.772, 15.103], [1.814, 7.792, 22.797], [9.557, 9.548, 24.564], [9.553, 6.052, 24.572], [4.05, 4.523, 15.166], [2.534, 2.725, 21.006], [5.594, 0.795, 24.185], [4.344, 4.302, 22.604], [8.186, 6.048, 23.095], [4.082, 6.514, 17.215], [6.669, 7.932, 20.538], [4.344, 0.795, 22.599], [7.07, 4.297, 22.801], [1.078, 4.264, 20.56], [7.068, 0.796, 22.801], [5.399, 9.766, 20.439], [4.3, 6.055, 24.562], [2.49, 6.067, 20.988], [2.364, 4.357, 18.924], [5.598, 4.296, 24.189], [6.834, 0.788, 20.55], [7.068, 7.796, 22.804], [6.756, 4.171, 20.396], [1.817, 0.795, 22.797], [9.596, 0.796, 22.611], [9.556, 2.546, 24.566], [6.743, 9.546, 24.617], [1.814, 4.299, 22.791], [2.932, 9.544, 23.081], [4.301, 9.547, 24.554], [3.534, 9.492, 15.784], [8.091, 2.283, 14.812], [0.351, 0.794, 24.192], [9.595, 4.299, 22.612], [5.594, 7.796, 24.189], [6.26, 3.076, 15.087], [0.352, 4.295, 24.193], [0.917, 4.672, 15.086], [0.349, 7.793, 24.195], [2.458, 9.47, 21.062], [1.498, 6.041, 24.615], [5.015, 7.555, 19.312], [1.499, 2.548, 24.608], [2.467, 2.506, 15.678], [2.925, 0.855, 19.13], [9.087, 6.063, 18.471], [2.934, 6.046, 23.084], [8.184, 9.546, 23.093], [4.301, 2.547, 24.553], [3.762, 2.743, 19.373], [6.742, 2.546, 24.613], [9.913, 7.308, 17.101], [7.407, 7.467, 18.7], [8.186, 2.546, 23.092], [1.037, 7.864, 20.634], [2.933, 2.548, 23.079], [7.853, 9.488, 21.024], [5.487, 2.276, 20.203], [9.596, 7.793, 22.611], [7.858, 2.519, 21.023], [3.523, 6.07, 19.187], [0.088, 8.908, 16.245], [4.343, 7.795, 22.601], [8.242, 0.622, 13.673], [7.371, 6.074, 21.039], [5.124, 8.378, 15.346], [7.354, 9.24, 14.528], [2.341, 7.866, 19.061], [4.584, 2.799, 17.486], [6.772, 5.28, 14.418], [10.158, 0.18, 12.837], [3.889, 2.404, 13.2], [2.594, 6.074, 15.574], [7.416, 0.506, 18.73], [2.651, 5.95, 13.288], [0.872, 0.81, 20.587], [9.628, 9.105, 14.564], [10.198, 4.695, 17.478], [7.521, 0.943, 16.152], [0.069, 2.742, 20.106], [7.143, 9.094, 16.77], [4.439, 2.817, 15.691], [2.062, 3.723, 13.271], [5.808, 7.626, 17.272], [7.776, 4.576, 18.833]]}, "structure_after_r2SCAN": {"cell_angstrom": [10.5, 10.5, 30.0], "elements": "O O O O Si Si O Si Si Si Si O O Si O O O O Si O O O Si O O O Si Si O Si Si Si Si O O O O Si O O O Si O Si O O O O Si O O O O O O Si Si O Si O O O O O Si O O O O Si O O Hf O O O O O O O O O O O O O O Hf O Hf O Hf O O Hf O O O O O Hf Hf O Hf O O O O O Hf O Hf Hf Hf O Hf O Hf O Hf O O O O O O Hf Hf Hf O Hf O O O Hf Hf Hf O O O O Hf Hf O O O O Sm O O Sm Sm O Sm O O Sm O O O O O Ta Sm Ta O", "tags": "1110011010111111010010010010010001010111011110111000001101001110101001011121111211222112221122121211212122222221122212121212111222121121211211121111111111111111111111", "positions_angstrom": [[2.561, 10.712, 13.275], [5.225, 6.582, 13.542], [7.896, 3.167, 12.996], [1.158, 9.436, 7.46], [10.282, 9.322, 8.267], [3.945, 1.159, 13.505], [7.013, 9.097, 12.157], [3.871, 9.848, 6.775], [10.154, 4.414, 16.366], [7.702, 5.45, 6.726], [4.083, 0.094, 9.623], [4.179, 6.499, 11.103], [3.553, 8.421, 12.62], [0.138, 8.084, 10.901], [7.77, 7.105, 13.552], [9.71, 1.653, 11.742], [6.388, 6.367, 6.527], [1.04, 8.925, 12.053], [8.786, 3.986, 9.119], [4.925, 8.612, 6.605], [10.223, 4.666, 9.33], [4.45, 1.598, 9.096], [5.206, 7.167, 7.288], [1.593, 0.523, 16.396], [5.641, 7.363, 8.853], [8.546, 9.056, 5.687], [7.637, 7.542, 12.019], [4.771, 2.083, 7.583], [7.656, 3.997, 5.992], [1.089, 5.186, 10.005], [1.164, 9.407, 5.849], [3.706, 4.853, 8.183], [9.131, 0.048, 6.09], [4.955, 4.944, 9.294], [3.899, 6.18, 7.247], [8.117, 3.471, 10.46], [9.299, 10.493, 7.719], [8.271, 2.364, 11.649], [8.781, 4.225, 15.479], [1.367, 4.394, 11.347], [9.624, 7.906, 7.806], [1.131, 2.008, 15.94], [0.923, 6.81, 10.35], [7.963, 10.946, 17.65], [5.429, 9.988, 10.294], [0.422, 7.996, 5.441], [2.926, 10.384, 10.763], [6.797, 6.577, 11.0], [5.437, 6.316, 10.084], [3.931, 3.467, 7.351], [6.352, 2.299, 7.451], [4.395, 0.877, 6.54], [0.125, 0.099, 5.383], [2.744, 9.601, 5.59], [4.455, 9.756, 17.903], [2.577, 9.548, 12.099], [9.46, 7.758, 6.171], [9.182, 7.766, 11.504], [7.792, 2.586, 6.797], [8.871, 6.288, 5.95], [5.158, 0.418, 12.734], [7.194, 1.164, 11.285], [6.828, 6.987, 16.501], [8.246, 1.367, 5.808], [6.246, 10.446, 11.613], [8.867, 2.793, 8.008], [0.385, 2.021, 14.461], [2.251, 5.004, 8.882], [7.91, 5.144, 8.332], [3.92, 6.812, 12.682], [3.472, 9.816, 8.363], [-0.021, 9.295, 9.845], [3.74, 9.918, 19.836], [2.09, 8.504, 16.072], [1.566, 9.982, 24.975], [10.535, 6.489, 20.401], [9.542, 10.644, 17.535], [10.632, 2.885, 16.854], [4.918, 5.074, 19.982], [6.808, 6.484, 24.978], [0.078, 9.744, 20.41], [4.28, 0.999, 15.118], [1.88, 8.232, 23.158], [9.624, 9.987, 24.925], [9.62, 6.491, 24.933], [4.425, 4.891, 15.675], [2.643, 3.169, 21.325], [5.661, 1.234, 24.546], [4.411, 4.742, 22.965], [8.253, 6.488, 23.456], [4.219, 6.938, 17.565], [6.689, 8.379, 20.945], [4.411, 1.235, 22.96], [7.136, 4.736, 23.162], [1.181, 4.716, 20.934], [7.135, 1.236, 23.162], [5.445, 10.204, 20.812], [4.367, 6.494, 24.923], [2.594, 6.502, 21.336], [2.409, 4.79, 19.208], [5.665, 4.736, 24.55], [6.881, 1.218, 20.902], [7.135, 8.236, 23.164], [6.763, 4.59, 20.768], [1.884, 1.234, 23.158], [9.663, 1.236, 22.972], [9.622, 2.986, 24.927], [6.81, 9.986, 24.978], [1.881, 4.738, 23.152], [2.999, 9.984, 23.442], [4.368, 9.987, 24.915], [3.571, 9.843, 16.177], [8.006, 2.411, 14.89], [0.418, 1.234, 24.553], [9.662, 4.738, 22.973], [5.66, 8.235, 24.55], [6.147, 3.137, 15.01], [0.419, 4.735, 24.554], [0.823, 5.041, 15.386], [0.416, 8.233, 24.556], [2.512, 9.88, 21.426], [1.565, 6.481, 24.976], [5.029, 7.977, 19.747], [1.565, 2.988, 24.969], [2.473, 2.921, 15.71], [2.963, 1.244, 19.464], [9.08, 6.503, 18.946], [3.001, 6.486, 23.445], [8.251, 9.986, 23.454], [4.368, 2.987, 24.914], [3.814, 3.15, 19.628], [6.809, 2.986, 24.974], [9.901, 7.837, 17.723], [7.37, 7.89, 19.044], [8.253, 2.986, 23.452], [1.101, 8.274, 20.986], [3.0, 2.987, 23.44], [7.899, 9.912, 21.391], [5.525, 2.682, 20.475], [9.663, 8.233, 22.972], [7.88, 2.957, 21.387], [3.572, 6.491, 19.504], [0.166, 9.254, 16.693], [4.41, 8.234, 22.962], [8.148, 0.575, 14.048], [7.472, 6.518, 21.374], [5.074, 8.749, 15.629], [7.381, 9.064, 14.842], [2.392, 8.293, 19.39], [4.534, 2.836, 17.657], [6.608, 5.472, 14.811], [10.234, 0.212, 13.285], [3.636, 2.697, 13.289], [2.677, 6.348, 15.782], [7.519, 0.889, 19.119], [2.688, 6.05, 13.447], [0.9, 1.252, 20.911], [9.733, 9.144, 15.004], [9.961, 5.282, 17.681], [7.552, 1.589, 16.607], [0.108, 3.26, 20.454], [7.087, 9.625, 17.113], [4.428, 3.042, 15.865], [1.687, 3.92, 13.389], [5.866, 8.084, 17.671], [7.731, 4.994, 19.197]]}, "notes_on_the_results": {"known_limit": "Where our DFT code holds a lanthanide's 4f shell in the core, it uses pslibrary's PAW files with an added f projector. That projector was set by agreement with VASP, so a repeat in VASP isn't wholly independent. "}, "run_times": ["melt and quench of 2 cells with the learned potential PET-MAD, 64 runs (166 atoms): 3,091 to 5,809 s each on 4 vCPUs (AMD EPYC, Intel Xeon).", "r²SCAN relaxation in our DFT code, 128 runs (166 atoms): 147 to 1,119 s each on 16 vCPUs (AMD EPYC, Intel Xeon).", "HSE06 single point in our DFT code, 4 runs (166 atoms): 480 to 665 s each on 16 vCPUs (AMD EPYC)."]}